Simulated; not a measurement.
{"formula": "Ba2InAsO", "space_group": "P2_1/m", "property": "band gap under pressure", "method": {"name": "r²SCAN+rVV10, from cells of slightly less and more volume with the shape and atoms relaxed, at 0 K", "program": "dft", "known_error": "In our tests of r²SCAN on nine mostly stiff crystals without moments, the gap's dE/d ln V was on average 1.0 eV from the measured one and its dE/dP 7 meV per GPa, though a soft crystal's error per GPa can be many times that."}, "notes": ["The remaining notes are on the crystal's structure and ground state.", "The gap of an oxide of Zn, Cd, In or tetravalent Sn in r²SCAN+rVV10 is often half the real one."], "caution": "Some of these results are doubtful; see the notes after them.", "structure": {"cell": {"a": 6.993, "b": 4.378, "c": 9.621, "beta": 103.62}, "sites": [["Ba", "2e", 0.2108, 0.25, 0.4734], ["Ba", "2e", 0.2253, 0.25, 0.8832], ["In", "2e", 0.7291, 0.25, 0.8179], ["As", "2e", 0.5257, 0.25, 0.2682], ["O", "2e", 0.9296, 0.25, 0.6622]], "relaxed_in": "r²SCAN+rVV10", "starting_structure": "a calculated one from the Alexandria database"}, "values": {"gap_slope_with_pressure_meV_per_GPa": -7.8, "gap_slope_with_log_volume_eV": 0.35, "least_direct_gap_slope_with_log_volume_eV": 0.44, "hydrostatic_bulk_modulus_GPa": 44.5}, "ground_state": {"method": "r²SCAN+rVV10", "program": "dft", "energy_above_hull_meV_per_atom": 71, "band_gap_eV": 0.83, "magnetic_order": "none"}, "notes_on_the_results": {"notes": ["With 2% less and more volume (steps of 0.02 in ln V), and the shape and atoms relaxed, the pressure changes by +0.94 and −0.84 GPa, which is a bulk modulus of 44.5 GPa. Each 1% of volume changes a by 0.36%, b by 0.25% and c by 0.39%, and the angles too.", "The r²SCAN+rVV10 gap changes by −9 meV when squeezed and by +5 meV when stretched, so dE/d ln V is 0.35 eV and dE/dP is −7.8 meV per GPa. The two sides differ, so that slope is rough.", "The least direct gap changes by −11 meV when squeezed and by +7 meV when stretched, so its dE/d ln V is 0.44 eV and its dE/dP is −9.8 meV per GPa.", "A slope of under 1 eV in the volume is within the method's error, so even its sign is unsure."]}, "run_times": {"this_property": ["r²SCAN+rVV10 relaxation in a fixed cell, 9 runs (10 atoms, 140 k-points): from 9 s (1 step) to 27 s (5 steps) on 16 vCPUs (AMD EPYC), summing to 2.8 min.", "r²SCAN+rVV10 single point with band energies, 3 runs (10 atoms, 80 k-points, bands at 51 k-points): 9 to 12 s each on 16 vCPUs (AMD EPYC), summing to 33 s.", "Together these used 53 vCPU-minutes."]}}